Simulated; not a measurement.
{"formula": "SrGdAuTe2Se", "space_group": "Cmcm", "property": "Mössbauer parameters", "of": {"nucleus": "155Gd"}, "method": {"name": "r²SCAN+rVV10", "program": "dft", "known_error": "In our tests its isomer shifts missed 17 measured ones by 0.02 mm/s on average, of a range of 0.7."}, "notes": ["The parameters are for atoms at rest. Velocities are for the γ ray of 86.5 keV. The coupling is eQVzz, for the ground level's tabulated quadrupole moment Q of +1270 mb (Stone, IAEA, INDC(NDS)-0833, 2021).", "The isomer shift is against a source in SmPd₃, from the density at the nucleus by a straight line that is fitted to the measured shifts of 17 sites. Thirteen of those sites are in closely related silicides, and none is in an oxide. In our tests on three metals, Vzz was 0.4 to 1.6 times the measured one.", "Spin–orbit coupling is left out, which can move the gradients at and beside Gd, Au and Te. In our tests it moved some heavy elements' by next to nothing, and Bi's in Bi₂Se₃ by over half.", "The gradients are those of the magnetic state, whose order, uneven filling of the orbitals or slight distortion can give a site a gradient or an asymmetry that the structure's symmetry forbids.", "The remaining notes are on the crystal's structure and ground state.", "Without spin–orbit coupling, a narrow gap in r²SCAN+rVV10 of a compound of Sb, Te, Hg or Tl can be too wide as well as too narrow.", "With spin–orbit coupling a gap in r²SCAN+rVV10 is usually too narrow, so it needn't be nearer the real one than the gap without.", "r²SCAN+rVV10 can choose the wrong magnetic order, or give one to a crystal that really has none."], "caution": "The crystal's structure or ground state is in some doubt; see the notes after the results.", "structure": {"cell": {"a": 4.339, "b": 14.531, "c": 10.819}, "sites": [["Sr", "4c", 0, 0.2613, 0.25], ["Gd", "4a", 0, 0, 0], ["Au", "4c", 0, 0.5262, 0.25], ["Te", "8f", 0, 0.3516, 0.5574], ["Se", "4c", 0, 0.9182, 0.25]], "relaxed_in": "r²SCAN+rVV10", "starting_structure": "a calculated one from the Open Quantum Materials Database"}, "values": {"sites": {"Gd": {"isomer_shift_mm_per_s": 0.61, "quadrupole_coupling_mm_per_s": -1.87, "Vzz_1e21_V_per_m2": -4.25, "asymmetry": 0.46, "Vzz_axis": "at 33° to its shortest bond (to Se)"}}}, "ground_state": {"method": "r²SCAN+rVV10", "program": "dft", "energy_above_hull_meV_per_atom": 54, "magnetic_order": "antiferromagnetic", "kind_of_order_is_decided_in_this_method": false}, "notes_on_the_results": {"notes": ["No hyperfine field is given, since in our tests at Eu and Gd its contact part was 3 to 8 times the whole measured field.", "The remaining notes are on the crystal's structure and ground state.", "The magnetic order is undecided, since the lowest states are too close to rank with confidence.", "The gap depends on the order: in r²SCAN+rVV10 and on the same k-points, another state, with a net moment of 7.0 μB per formula unit, has a gap that is 0.20 eV narrower."]}, "run_times": {"this_property": ["r²SCAN+rVV10 single point with electric field gradients (12 atoms, 120 k-points, spin-polarised): 2.4 min on 16 vCPUs (Intel Xeon)."]}}